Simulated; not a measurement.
{"formula": "Ti5Rh6Sn", "space_group": "Immm", "property": "Bader charges", "method": {"name": "r²SCAN, with Bader's analysis of the density", "program": "our DFT code", "known_error": "In our tests on over 100 crystals, our DFT code's and VASP's mean charges of an element differed by 0.01 e in the median, and by about 0.3 e at most, in perchlorates, where our DFT code's match a calculation with all the electrons."}, "notes": ["Sites are numbered by element in the order of the structure's list, and are given only where an element's atoms differ by 0.05 e or more.", "A Bader charge is not an oxidation state: in a salt it's usually smaller, and in an alloy it also counts how the atoms share the space.", "Our own script averages the atoms' charges, and gives any maximum of the density on a bond between two like atoms of a non-metal or metalloid to those atoms.", "Electrons between the atoms, as in an electride, count as an atom's unless the density has a maximum there.", "The values leave out spin–orbit coupling.", "The remaining notes are on the crystal's structure and ground state.", "r²SCAN can give a metal moments that are too large, or that the real one lacks, and can choose the wrong order."], "structure": {"cell": {"a": 4.186, "b": 6.981, "c": 12.359}, "sites": [["Ti", "2a", 0, 0, 0], ["Ti", "4i", 0, 0, 0.3222], ["Ti", "4j", 0.5, 0, 0.1519], ["Rh", "4h", 0, 0.238, 0.5], ["Rh", "8l", 0, 0.2577, 0.1706], ["Sn", "2d", 0.5, 0, 0.5]], "relaxed_in": "r²SCAN", "starting_structure": "a calculated one from the Alexandria database"}, "values": {"mean_charges_e": {"Ti": 1.43, "Rh": -1.26, "Sn": 0.44}, "charges_of_unlike_sites_e": {"Ti1": 1.31, "Ti2": 1.5, "Ti3": 1.42}, "mean_basin_volumes_Å3": {"Ti": 9.8, "Rh": 19.4, "Sn": 15.6}}, "ground_state": {"method": "r²SCAN", "program": "our DFT code", "energy_above_hull_meV_per_atom": 32, "magnetic_order": "antiferromagnetic"}, "run_times": {"this_property": ["Our DFT code, r²SCAN single point with Bader charges (24 atoms, 240 k-points, spin-polarised): 1.8 min on 16 vCPUs (AMD EPYC)."]}}